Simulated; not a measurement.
{"series": "The antiphase boundary on (1 1 0) in zinc-blende BN, by biaxial strain", "what_changes": "the biaxial strain", "about": "These values are gathered from the members' own records, and the series may have further members that aren't given here. A pair of members is compared in the methods that have both. The methods disagree on it if two put it in opposite orders, each by more than any stated margin, and it's otherwise too close to tell if one is within that margin. Signs are counted likewise. A percentage is null where the mean size is within the margin. Agreement between methods doesn't show that they're right.", "quantities": [{"quantity": "the fault's energy, in mJ/m²", "methods_and_checks": [{"for": ["−2% of biaxial strain", "+2% of biaxial strain"], "about": "r²SCAN relaxed a member in the DFT code, with plane waves and PAW, and any other functional is a single point on that structure, scaled to its own volume but for HSE06 and TASK. The strain lies in the fault's plane, and the crystal is free along the normal. Boundaries of this sort haven't been checked against measurements. The effect of strain or of carriers hasn't been checked against measurements."}, {"for": ["none"], "about": "r²SCAN relaxed a member in the DFT code, with plane waves and PAW, and any other functional is a single point on that structure, scaled to its own volume but for HSE06 and TASK. Boundaries of this sort haven't been checked against measurements."}], "members": [{"member": "−2% of biaxial strain", "r2SCAN": 6537.0, "HSE06": 6469.0, "PBEsol": 6152.0, "LDA": 6321.0}, {"member": "none", "r2SCAN": 6168.0, "HSE06": 6112.0, "PBEsol": 5817.0, "LDA": 5983.0}, {"member": "+2% of biaxial strain", "r2SCAN": 5814.0, "HSE06": 5769.0, "PBEsol": 5493.0, "LDA": 5656.0}], "agreement": {"margin": 2.0, "all methods": {"on_each_member's_sign": {"agree": 3, "disagree": 0}, "on_each_pair's_order": {"agree": 3, "disagree": 0}}, "HSE06 against r2SCAN": {"on_each_member's_sign": {"agree": 3, "disagree": 0}, "on_each_pair's_order": {"agree": 3, "disagree": 0}, "mean_difference": -56.3, "mean_absolute_difference_as_percent_of_the_mean_size": 0.9, "mean_absolute_difference_in_changes_between_members_as_percent_of_their_mean_size": 3.2}, "PBEsol against r2SCAN": {"on_each_member's_sign": {"agree": 3, "disagree": 0}, "on_each_pair's_order": {"agree": 3, "disagree": 0}, "mean_difference": -352.0, "mean_absolute_difference_as_percent_of_the_mean_size": 5.7, "mean_absolute_difference_in_changes_between_members_as_percent_of_their_mean_size": 8.9}, "LDA against r2SCAN": {"on_each_member's_sign": {"agree": 3, "disagree": 0}, "on_each_pair's_order": {"agree": 3, "disagree": 0}, "mean_difference": -186.0, "mean_absolute_difference_as_percent_of_the_mean_size": 3.0, "mean_absolute_difference_in_changes_between_members_as_percent_of_their_mean_size": 8.0}}}, {"quantity": "the narrowing of the gap in the repeated cell, in eV", "methods_and_checks": [{"for": ["−2% of biaxial strain", "+2% of biaxial strain"], "about": "Repeating the fault confines an edge that it doesn't bind, which lessens a narrowing or makes it negative. A lone fault has no such part. r²SCAN relaxed a member in the DFT code, with plane waves and PAW, and any other functional is a single point on that structure, scaled to its own volume but for HSE06 and TASK. Against 12 measured falls of an exciton's energy at stacking faults, HSE06's narrowing had a median error of 23% (0.03 eV). It was within 15% for six of seven faults in 4H-SiC and 78% too large for the (4,1) fault, and 31 to 52% too small in GaN, ZnO and GaAs. Other boundaries' levels weren't checked. Cells half as long again moved five narrowings by 0.02 eV (14%) on average, and more than doubled 3C-SiC's, which is polar. The effect of strain or of carriers hasn't been checked against measurements."}, {"for": ["none"], "about": "Repeating the fault confines an edge that it doesn't bind, which lessens a narrowing or makes it negative. A lone fault has no such part. r²SCAN relaxed a member in the DFT code, with plane waves and PAW, and any other functional is a single point on that structure, scaled to its own volume but for HSE06 and TASK. Against 12 measured falls of an exciton's energy at stacking faults, HSE06's narrowing had a median error of 23% (0.03 eV). It was within 15% for six of seven faults in 4H-SiC and 78% too large for the (4,1) fault, and 31 to 52% too small in GaN, ZnO and GaAs. Other boundaries' levels weren't checked. Cells half as long again moved five narrowings by 0.02 eV (14%) on average, and more than doubled 3C-SiC's, which is polar."}], "members": [{"member": "−2% of biaxial strain", "HSE06": 1.118, "r2SCAN": 1.172, "TASK": 1.391}, {"member": "none", "HSE06": 1.282, "r2SCAN": 1.309, "TASK": 1.516}, {"member": "+2% of biaxial strain", "HSE06": 1.23, "r2SCAN": 1.249, "TASK": 1.445}], "agreement": {"margin": 0.01, "all methods": {"on_each_member's_sign": {"agree": 3, "disagree": 0}, "on_each_pair's_order": {"agree": 3, "disagree": 0}}, "r2SCAN against HSE06": {"on_each_member's_sign": {"agree": 3, "disagree": 0}, "on_each_pair's_order": {"agree": 3, "disagree": 0}, "mean_difference": 0.0333, "mean_absolute_difference_as_percent_of_the_mean_size": 2.8, "mean_absolute_difference_in_changes_between_members_as_percent_of_their_mean_size": 21.3}, "TASK against HSE06": {"on_each_member's_sign": {"agree": 3, "disagree": 0}, "on_each_pair's_order": {"agree": 3, "disagree": 0}, "mean_difference": 0.241, "mean_absolute_difference_as_percent_of_the_mean_size": 19.9, "mean_absolute_difference_in_changes_between_members_as_percent_of_their_mean_size": 35.4}}}]}